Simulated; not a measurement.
{"formula": "C10H11ClN2OS", "space_group": "P-1", "property": "refractive index and optical absorption", "method": {"name": "r²SCAN+rVV10 by independent particles, moved to HSE06's gap, without excitons, local fields, phonons or spin–orbit coupling", "program": "dft", "known_error": "In our tests on three crystals of molecules or rare-gas atoms the refractive index was 6 to 9% too high, partly because their relaxed cells are denser than the measured ones."}, "notes": ["Local fields, which are strong in a molecule or a molecular ion, would lower the index most along its bonds, and can halve the birefringence, though they hardly changed a carbonate's.", "The onsets rest on HSE06's gap, which is too narrow in such crystals, and leave out excitons, which lower a real edge and so take back much of that error, or reverse it. In our two tests, that gap lay 0.3 and 0.4 eV above the measured edge of absorption.", "Coordinates of k are in the reciprocal axes of the conventional cell.", "The remaining notes are on the crystal's structure and ground state.", "In a crystal of molecules, the gap in r²SCAN+rVV10 was typically 35 to 45% narrower than by G₀W₀ in our tests."], "values": {"refractive_index_at_long_wavelengths": 1.77, "electronic_permittivity": 3.13, "refractive_index_at_589_nm": 1.81, "refractive_index_at_589_nm_by_polarisation": {"at 38° from b": 1.72, "at 48° from c": 1.81, "at 44° from a": 1.91}, "birefringence_at_long_wavelengths": 0.172, "birefringence_at_589_nm": 0.189, "abbe_number": 24, "onset_of_direct_absorption_at_1_per_μm_eV": 4.11, "onset_above_band_gap_eV": 0.09, "onset_of_direct_absorption_at_10_per_μm_eV": 4.55, "direct_absorption_at_589_nm_per_μm": 0, "efficiency_of_an_ideal_solar_cell_0.5_μm_thick_by_direct_absorption_percent": 0.0}, "structure": {"cell": {"a": 5.744, "b": 10.104, "c": 10.34, "alpha": 111.51, "beta": 101.25, "gamma": 97.17}, "sites": [["C", "2i", 0.0296, 0.4804, 0.1925], ["C", "2i", 0.0561, 0.7775, 0.9545], ["C", "2i", 0.1145, 0.6584, 0.8561], ["C", "2i", 0.1159, 0.0689, 0.7566], ["C", "2i", 0.1496, 0.244, 0.9977], ["C", "2i", 0.2357, 0.5005, 0.1447], ["C", "2i", 0.2964, 0.3819, 0.0471], ["C", "2i", 0.336, 0.2742, 0.3618], ["C", "2i", 0.3906, 0.8954, 0.7113], ["C", "2i", 0.4538, 0.7852, 0.586], ["H", "2i", 0.0195, 0.4262, 0.7337], ["H", "2i", 0.1684, 0.8859, 0.995], ["H", "2i", 0.1427, 0.9316, 0.5618], ["H", "2i", 0.1814, 0.1874, 0.2903], ["H", "2i", 0.2742, 0.6742, 0.818], ["H", "2i", 0.3467, 0.6091, 0.1825], ["H", "2i", 0.2928, 0.6979, 0.5218], ["H", "2i", 0.3552, 0.0811, 0.9335], ["H", "2i", 0.3842, 0.3439, 0.3079], ["H", "2i", 0.456, 0.3946, 0.0081], ["H", "2i", 0.4992, 0.161, 0.4829], ["O", "2i", 0.4885, 0.9227, 0.8374], ["N", "2i", 0.2164, 0.1237, 0.898], ["N", "2i", 0.2107, 0.9607, 0.6704], ["S", "2i", 0.1164, 0.8765, 0.321], ["Cl", "2i", 0.2335, 0.3843, 0.5113]], "relaxed_in": "r²SCAN+rVV10", "starting_structure": "a measured one from the Crystallography Open Database"}, "ground_state": {"method": "r²SCAN+rVV10", "program": "dft", "energy_above_hull_meV_per_atom": 215, "magnetic_order": "none"}, "notes_on_the_results": {"notes": ["Every transition is moved up by 0.86 eV, which makes the least direct gap 4.08 eV, as in HSE06. The band gap in HSE06 is 4.02 eV, and without phonons nothing is absorbed between the two.", "The transition across r²SCAN+rVV10's least direct gap, at a point near k = (0.46, 0.15, −0.34), is weak: its Kane energy 2|p|²/m is 0.03 eV, as a mean over polarisations. The first transition at that point whose mean Kane energy is 1 eV or more lies 0.54 eV higher.", "Some polarisation reaches 1 per μm at 4.08 eV, and each has done so by 4.65 eV. But they don't all reach it at once until 5.00 eV.", "Up to 11 eV, the mean ε₂, smoothed by 0.1 eV, has peaks of 2.9 at 4.7 eV, 5.7 at 6.2 eV, 1.6 at 8.0 eV and 3.1 at 10.7 eV.", "The remaining notes are on the crystal's structure and ground state.", "Its volume ends 7% smaller than in the measured structure from which it began. The calculation leaves out thermal and zero-point expansion."]}, "run_times": {"this_property": ["HSE06 single point with band energies (52 atoms, 12 k-points, bands at 5 k-points): 28 s on 16 vCPUs (AMD EPYC).", "r²SCAN+rVV10 single point with independent-particle optics (52 atoms, 40 k-points, 20-point k-mesh for the optics, 208 bands, k·p interpolation between the k-points): 38 s on 16 vCPUs (AMD EPYC).", "r²SCAN+rVV10 single point with independent-particle optics (52 atoms, 40 k-points, 1 k-point for the optics, 74 empty bands): 35 s on 16 vCPUs (AMD EPYC).", "Together these used 27 vCPU-minutes."]}}